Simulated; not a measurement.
{"formula": "ZrP2O7", "space_group": "Pnnm", "property": "point defect", "of": {"defect": "Nb on Zr's site"}, "method": {"name": "HSE06 supercell at one k-point, with the atoms held where r²SCAN left them after a search in PBEsol, and corrected for its size", "program": "VASP 6.6.1, with our DFT code for the band gap and the permittivities, and pydefect 0.10.1 for the correction"}, "notes": ["Charges from +1 to −3 were calculated, in a supercell of 80 atoms whose images lie 10.9 Å apart. There, at one mean-value k-point, away from Γ, VASP relaxed 24 defect structures with PBEsol, and then, with r²SCAN, the best at each charge that the defect held. A relaxation stops, often at its first step in the second functional, once it is predicted to gain under 4 meV more in the first or 8 meV in the second, and that gain is counted. One that runs out of steps may have up to 50 meV left. The size correction (after Kumagai and Oba) uses a static permittivity of 7.8 to 8.3 by axis.", "VASP then ran HSE06 on five of the defect's structures and on the perfect cell, with the atoms held. Those are the states that were stable in r²SCAN or might become so, with any other spin that lay lowest in PBEsol but that neither of the two could hold, and the hybrid hasn't tested any other charge. The valence-band top is the perfect cell's highest level, moved by r²SCAN's step from its k-point to the true top, and the gap of 6.1 eV is HSE06's by our DFT code.", "The remaining notes are on the crystal's structure and ground state.", "A real form can lie above another if it is made at high pressure or temperature. DFT can also misrank two forms, as r²SCAN puts rutile above anatase, and hcp Co above bcc.", "The gap in r²SCAN is typically 20 to 30% too narrow, by our tests."], "caution": "Some of these results are doubtful; see the notes after them.", "structure": {"cell": {"a": 6.797, "b": 8.482, "c": 5.442}, "sites": [["Zr", "2a", 0, 0, 0], ["P", "4g", 0.1889, 0.3932, 0], ["O", "2c", 0, 0.5, 0], ["O", "4g", 0.1189, 0.2242, 0], ["O", "8h", 0.198, 0.933, 0.2691]], "relaxed_in": "r²SCAN", "starting_structure": "a measured one from the Crystallography Open Database"}, "values": {"stable_charges": null, "transition_levels": null}, "ground_state": {"method": "r²SCAN", "program": "our DFT code", "energy_above_hull_meV_per_atom": 19, "magnetic_order": "none"}, "notes_on_the_results": {"notes": ["The perfect crystal gains by a distortion that a defect or a carrier set off in another calculation, so it is probably unstable at 0 K, and these numbers are for the undistorted form.", "Its levels in HSE06 aren't settled, since not every run finished soundly.", "Counting from the valence-band top, the study from r²SCAN's energies, in the same gap, has (+1/0) at 3.74 eV; (0/−1) at 5.00 eV.", "These further numbers aren't settled. By HSE06's own states, at +1, 0, −1 and −3, (+1/0) lies 2.55 eV below the conduction-band bottom, and (0/−1) lies 1.17 eV below the conduction-band bottom.", "The remaining notes are on the crystal's structure and ground state.", "Its volume ends 6% larger than in the measured structure from which it began, which is beyond the usual error.", "The crystal lies 19 meV per atom above another structure of this formula, one built by analogy with a form of HfP₂O₇, in space group P2_1/c."], "on_the_method": {"known_error": "Twenty donors' levels were 0.13 eV from measured ones on average, but the eight deeper than 0.1 eV were 0.3 off and the worst 1.2."}}, "run_times": {"this_property": ["Our DFT code, r²SCAN single point (20 atoms, 36 k-points): 9 s on 4 vCPUs (Intel Xeon).", "Our DFT code, HSE06 single point with band energies (20 atoms, 24 k-points, bands at 3 k-points): 65 s on 16 vCPUs (Intel Xeon).", "Our DFT code, r²SCAN single point with band energies (20 atoms, 90 k-points, bands at 4 k-points): 20 s on 4 vCPUs (Intel Xeon).", "Our DFT code, r²SCAN DFPT Γ-point phonons, permittivity and Born charges with their ground state (20 atoms, 36 k-points, further k-points of its own for the field's response): 35 s on 16 vCPUs (AMD EPYC).", "pydefect, finite-size charge corrections, 29 runs: 2 to 4 s each on 4 vCPUs (AMD EPYC), summing to 83 s.", "Its runs, timed or not, include those on the perfect crystal, and the semilocal search for the defect's structures."]}}